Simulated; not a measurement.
{"formula": "Ba2SrCr2O6", "space_group": "I4/mmm", "property": "band gap", "method": {"name": "HSE06, without phonons or spin–orbit coupling", "program": "dft", "known_error": "In our tests on 44 magnetic insulators of 3d metals, HSE06 missed the measured gap, mostly an edge of absorption, by 0.7 eV on average, and was usually too wide."}, "notes": ["Coordinates of k are in the reciprocal axes of the conventional cell.", "The remaining notes are on the crystal's structure and ground state.", "r²SCAN+U can choose the wrong magnetic order, or give one to a crystal that really has none."], "caution": "The crystal's structure or ground state is in some doubt; see the notes after the results.", "values": {"band_gap_eV": 2.0, "gap_type": "direct", "valence_top_at": "zone-boundary point k = (0.5, 0.5, 0)", "conduction_bottom_at": "zone-boundary point k = (0.5, 0.5, 0)", "least_direct_gap_eV": 2.0, "sizes_of_the_largest_moments_within_atomic_spheres_μB": {"Cr": 2.35}}, "structure": {"cell": {"a": 3.963, "c": 20.63}, "sites": [["Ba", "4e", 0, 0, 0.1793], ["Sr", "2a", 0, 0, 0], ["Cr", "4e", 0, 0, 0.4032], ["O", "4e", 0, 0, 0.3119], ["O", "8g", 0, 0.5, 0.0813]], "relaxed_in": "r²SCAN+U (U = 1 eV on Cr)", "starting_structure": "a calculated one from the Open Quantum Materials Database"}, "ground_state": {"method": "r²SCAN+U", "program": "dft", "energy_above_hull_meV_per_atom": 18, "band_gap_eV": 0.72, "magnetic_order": "antiferromagnetic", "kind_of_order_is_decided_in_this_method": false}, "notes_on_the_results": {"notes": ["The remaining notes are on the crystal's structure and ground state.", "The magnetic order is undecided, since the lowest states are too close to rank with confidence.", "The gap depends on the order: in r²SCAN+U and on the same k-points, another state, with a net moment of 6.0 μB per formula unit, has a gap that is 0.46 eV narrower."]}, "run_times": {"this_property": ["HSE06 single point with band energies (11 atoms, 49 k-points, bands at 5 k-points, spin-polarised): 29 s on 16 vCPUs (AMD EPYC)."]}}